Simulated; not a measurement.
{"formula": "CdZnSe2", "space_group": "Cm", "property": "point defect", "of": {"defect": "Zn on Cd's site", "site": ["Cd", "2a", 0, 0, 0]}, "method": {"name": "r²SCAN+rVV10 supercell at one k-point, searched from several starting structures in PBEsol, corrected for its size, and set against HSE06's band edges", "program": "VASP 6.6.1, with our DFT code for the band edges and the permittivity, and pydefect 0.10.1 for the correction", "known_error": "This sort of defect wasn't checked systematically, but donors' levels deeper than 0.1 eV were 0.4 eV from measured ones on average, and anion vacancies' 0.6 eV; formation energies were 0.5 eV off for Schottky and Frenkel pairs, nearly all in halides, and a like calculation of neutral oxygen vacancies was 0.8 eV off."}, "notes": ["Charges from +2 to −2 were calculated, in a supercell of 48 atoms whose images lie 11.0 Å apart. There, at one mean-value k-point, away from Γ, VASP relaxed 15 defect structures with PBEsol, and then, with r²SCAN+rVV10, the best at each charge that the defect held. A relaxation stops, often at its first step in the second functional, once it is predicted to gain under 4 meV more in the first or 8 meV in the second, and that gain is counted. One that runs out of steps may have up to 50 meV left. The size correction (after Kumagai and Oba) uses a static permittivity of 9.7 to 9.8 by axis. Of two sites it is on the one that is lowest at a charge of 0, by 0.00 eV in PBEsol. Its other charges were started only there, and on another site its levels may differ.", "An electron that might trap itself beside it wasn't sought. Only the nearest neighbours are listed, so longer bonds may be left out.", "The remaining notes are on the crystal's structure and ground state.", "The gap in r²SCAN+rVV10 is typically 20 to 30% too narrow, by our tests."], "caution": "Some of these results are doubtful; see the notes after them.", "values": {"host_band_gap_eV": 1.85, "stable_charges": [0], "transition_levels": [], "formation_energy_with_fermi_level_at_valence_band_top_eV": {"0": 0.02}, "formation_energy_with_fermi_level_in_mid_gap_eV": 0.02, "growth_for_these_energies": {"favours_the_defect": "most", "chemical_potentials_from_elements_at_0_K_eV": {"Zn": -0.2, "Cd": 0.0}, "in_equilibrium_with": ["the phases into which the crystal would decompose, in its place", "solid ZnSe from the Materials Project"]}}, "structure": {"cell": {"a": 13.726, "b": 4.123, "c": 7.23, "beta": 99.62}, "sites": [["Cd", "2a", 0, 0, 0], ["Cd", "2a", 0.2438, 0, 0.7335], ["Zn", "2a", 0.4926, 0, 0.484], ["Zn", "2a", 0.7485, 0, 0.2447], ["Se", "2a", 0.1949, 0, 0.0709], ["Se", "2a", 0.4381, 0, 0.7878], ["Se", "2a", 0.6731, 0, 0.5285], ["Se", "2a", 0.9295, 0, 0.3179]], "relaxed_in": "r²SCAN+rVV10", "starting_structure": "a calculated one from the Alexandria database"}, "ground_state": {"method": "r²SCAN+rVV10", "program": "our DFT code", "energy_above_hull_meV_per_atom": 10, "magnetic_order": "none"}, "notes_on_the_results": {"notes": ["Aligned by the mean electrostatic potential, HSE06's valence-band top lies 0.29 eV below r²SCAN+rVV10's, and its conduction-band bottom 0.25 eV above r²SCAN+rVV10's, whose gap is 1.30 eV with the supercell's settings. Unless it is said below, a deep level stays put while those edges move, so its depth changes by that edge's shift.", "The defect is neutral at every Fermi level, with no level in the gap.", "At a charge of 0, it has 4 Se at 2.46 to 2.49 Å, where Cd had 4 Se at 2.63 Å.", "These energies put the crystal 10 meV per atom above its competing phases of other formulas, which is within the functional's error, so it is taken as level with them, which narrows the chemical potentials' range or fixes them.", "With the Fermi level at the valence-band top, the formation energy is 1.43 eV at a charge of +2. By these runs that charge is never stable, and in a larger cell the defect may not keep it.", "The remaining notes are on the crystal's structure and ground state.", "Another structure of this formula, one built by analogy in space group I-42d, lies 5 meV per atom below the crystal."]}, "run_times": {"this_property": ["Our DFT code, r²SCAN single point, 2 runs (8 atoms): 9 s (48 k-points) and 24 s (200 k-points) on 4 vCPUs (AMD EPYC).", "Our DFT code, r²SCAN single point with band energies, 3 runs (8 atoms): from 8 s (48 k-points, bands at 5 k-points) to 26 s (48 k-points, bands at 108 k-points) on 4 vCPUs (AMD EPYC), summing to 51 s.", "Our DFT code, HSE06 single point (8 atoms, 80 k-points): 1.8 min on 16 vCPUs (AMD EPYC).", "Our DFT code, r²SCAN DFPT Γ-point phonons, permittivity and Born charges with their ground state (8 atoms, 128 k-points, 363-point k-mesh for the density and further k-points of its own for the field's response): 2.2 min on 16 vCPUs (AMD EPYC).", "pydefect, finite-size charge corrections, 14 runs: 2 s each on 4 vCPUs, summing to 28 s.", "Its runs, timed or not, include those on the perfect crystal, and any on an element, but not those behind its hull of competing phases."]}}